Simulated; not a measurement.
{"material": "amorphous SiO₂/largely crystalline HfO₂ with an oxide layer of 75% Zr and 25% Mg", "family": "dipole layers between amorphous silica and largely crystalline hafnia", "design": {"dopant": "Mg", "codopant": "Zr", "share": 75}, "added_cations_1e14_per_cm2": {"Mg": 1.81, "Zr": 5.44}, "method": "Learned potentials made this structure. NEP89 quenched the two films, and PET-MAD relaxed them, and then, with every mass set to 25 u, melted the middle of the stack at 5000 K, held it at 3200 K for 4.5 ps, cooled it to 1400 K in 9 ps and then to 100 K, and relaxed it. r²SCAN at 500 eV (PAW, Γ point, dipole correction) then relaxed it for up to 12 steps, towards 0.12 eV/Å. Atoms tagged 0 stayed where the potentials put them, and those tagged 2 moved as one body. The undoped stacks' and crystalline oxides' values were calculated beforehand in the DFT code, with the same PAW files. A threshold shift is the vacuum step of a blank, which is the same stack with a layer of HfO₂, less this stack's.", "check_against_measurements": "This method missed its check: for six elements, differences between mean shifts were 0.32 V off, where 0.25 was allowed and predicting no change gives 0.44. That supports a large change's direction, and not its size. The other quantities are unchecked. No measured shift was compared for Zr.", "limits": "There is no silicon channel, gate metal or fixed charge, and the layer was put at the interface by hand. The potentials have no explicit long-range electrostatics. PET-MAD's energies favour large dipoles more than r²SCAN's do, so it probably exaggerates differences between layers. The slab's free faces can set its gap. The melt's height is fixed by an assumed volume for each oxide, which the added thickness mostly repeats.", "note": "This is one small glass. Its step scatters from glass to glass by 0.6 to 1.2 V, depending on the layer, so only the mean of many is a prediction. A state's shares are as the DFT code divides it among the atoms, and another division would give other shares.", "zero_of_the_shifts": "The blank only adds HfO₂ to HfO₂, which should shift nothing, yet its vacuum step lies 0.26 ± 0.05 V from that of the stack with no layer, for an unknown cause. So the zero of these shifts is unsure by about that much, and those from the blank were mostly more negative than the measured ones. This layer's mean shift is negative from the blank and positive from the stack with no layer, so the calculation doesn't show which way it moves a threshold.", "threshold_shift_of_all_cells_V": {"mean": -0.092, "standard_error": 0.061, "cells": 128, "mean_from_the_stack_with_no_layer": 0.173}, "r2SCAN": {"vacuum_step_hafnia_less_silica_eV": -1.302, "slab_gap_eV": 4.102, "highest_filled_state_shares": {"O": 0.95, "Si": 0.03, "Hf": 0.02, "Zr": 0.0, "Mg": 0.0}, "lowest_empty_state_shares": {"O": 0.38, "Si": 0.0, "Hf": 0.35, "Zr": 0.27, "Mg": 0.0}, "threshold_shift_V": 0.012, "largest_force_left_eV_per_angstrom": 0.108, "dopants": {"Mg": {"effective_coordination_number": 4.71, "oxygen_bond_angstrom": 2.047, "share_of_its_oxygens_on_Si": 0.4, "share_of_its_oxygens_on_Hf": 0.6}, "Zr": {"effective_coordination_number": 5.04, "oxygen_bond_angstrom": 2.074, "share_of_its_oxygens_on_Si": 0.2, "share_of_its_oxygens_on_Hf": 0.72}}, "Si_O_Si_bridges": 43, "oxygens_on_one_Si": 10, "O_O_bonds": 0}, "structure_from_the_learned_potentials": {"cell_angstrom": [10.5, 10.5, 28.0], "elements": "O O O Si O Si Si Si Si O O O Si O O Si O O Si O Si O O Si O Si O Si O Si O O O O O Si O O Si O Si O O O O O O Si O O O O O O O Si O Si Si Si Si O Si O O O O O Si O O O O Hf O Hf Hf O O O O O O O O O Hf Hf O O O Hf O Hf O O O O Hf O Hf O O O Hf O Hf Hf O O O O Hf Hf Hf O Hf Hf O Hf O O O Hf Hf Hf O O O Hf O Hf O O O O O O O O Hf O O O O O Zr Mg O Mg O Zr Zr O O Zr Zr O O O Zr O O O O O", "tags": "1010011110010111110000110000100011111101010100100001000111101011010101002212212212222111212111222221221121112122122111121111221212211121211112221111111111111111111111", "positions_angstrom": [[3.046, 5.529, 9.688], [8.64, 5.703, 7.318], [2.544, 9.928, 8.838], [5.654, 4.928, 6.508], [6.681, 10.021, 8.617], [6.019, 0.969, 8.914], [4.446, 5.688, 13.488], [3.785, 6.557, 10.657], [1.727, 4.875, 9.02], [6.353, 4.644, 7.954], [8.553, 8.902, 7.199], [0.56, 2.265, 12.025], [1.719, 0.686, 8.298], [8.281, 2.082, 14.532], [7.421, 6.019, 11.273], [10.148, 9.069, 10.761], [4.737, 0.843, 9.935], [0.355, 10.089, 11.829], [2.967, 1.622, 5.729], [2.766, 3.223, 5.418], [8.082, 9.222, 8.697], [2.188, 3.916, 7.787], [7.575, 7.822, 9.38], [1.505, 2.574, 10.782], [8.873, 7.211, 5.17], [7.969, 4.474, 8.164], [9.904, 9.843, 5.158], [2.728, 4.519, 6.372], [9.681, 5.254, 12.13], [0.227, 0.651, 5.699], [0.451, 7.987, 6.54], [4.494, 1.259, 5.236], [7.659, 3.509, 11.919], [9.153, 9.86, 9.715], [8.573, 4.417, 9.652], [2.243, 8.407, 9.134], [1.269, 1.522, 9.574], [6.471, 8.358, 11.866], [8.563, 2.838, 5.776], [3.508, 0.449, 12.481], [8.208, 5.837, 5.747], [7.08, 1.87, 9.788], [2.876, 1.287, 7.324], [5.723, 1.924, 12.074], [8.455, 3.114, 7.39], [5.592, 3.574, 5.642], [3.573, 6.132, 12.209], [9.53, 8.482, 5.986], [0.432, 0.506, 7.315], [6.58, 5.996, 5.699], [1.726, 0.815, 5.037], [0.716, 8.38, 9.695], [4.114, 5.325, 6.633], [0.811, 6.047, 8.326], [7.326, 1.817, 5.361], [6.727, 7.305, 10.638], [7.86, 7.8, 14.118], [4.245, 1.403, 11.403], [6.379, 7.824, 13.413], [1.43, 6.865, 7.074], [7.264, 2.005, 11.387], [1.761, 5.754, 5.923], [8.447, 4.805, 11.232], [1.041, 4.009, 10.17], [8.563, 4.352, 5.091], [5.205, 8.525, 14.268], [5.712, 1.647, 7.475], [3.06, 8.019, 10.509], [5.797, 2.002, 5.904], [9.454, 7.935, 11.653], [2.737, 7.598, 7.704], [9.898, 2.016, 5.395], [8.281, 2.932, 21.149], [9.755, 9.931, 22.534], [9.524, 5.188, 18.671], [9.757, 2.931, 22.534], [1.918, 8.181, 21.431], [6.896, 8.274, 19.319], [0.551, 4.679, 22.902], [3.031, 6.431, 21.146], [7.135, 1.074, 19.421], [5.752, 6.433, 20.952], [8.61, 1.182, 22.962], [3.358, 4.681, 22.96], [8.279, 6.434, 21.15], [9.982, 5.258, 14.779], [3.068, 2.296, 17.901], [9.674, 6.888, 13.368], [0.55, 8.182, 22.905], [0.834, 7.934, 13.732], [5.75, 9.931, 20.953], [4.468, 8.098, 16.143], [4.513, 3.752, 17.965], [6.308, 6.464, 18.671], [0.504, 2.93, 20.946], [5.799, 1.181, 22.909], [3.033, 2.931, 21.146], [8.61, 8.183, 22.963], [4.504, 2.93, 22.536], [2.894, 0.805, 16.592], [7.168, 1.182, 21.438], [3.357, 1.182, 22.959], [4.787, 6.405, 17.328], [9.719, 7.925, 18.947], [7.169, 4.682, 21.436], [7.507, 6.65, 17.106], [4.514, 4.692, 16.113], [2.517, 9.77, 18.239], [0.501, 9.93, 20.947], [1.781, 10.348, 14.281], [0.502, 6.432, 20.947], [8.611, 4.684, 22.962], [9.232, 5.75, 16.64], [7.166, 8.183, 21.439], [1.92, 4.68, 21.431], [3.851, 6.281, 14.93], [0.828, 3.925, 15.726], [10.393, 3.385, 18.911], [1.205, 2.958, 17.516], [4.502, 9.931, 22.537], [1.913, 8.155, 19.304], [4.338, 8.977, 18.251], [9.609, 1.566, 18.51], [8.782, 1.488, 16.532], [1.919, 1.182, 21.43], [9.755, 6.432, 22.534], [9.496, 3.543, 16.671], [5.799, 4.68, 22.906], [2.12, 1.062, 19.248], [4.502, 6.43, 22.536], [5.754, 2.93, 20.952], [6.097, 10.004, 18.468], [9.714, 7.674, 15.943], [0.884, 2.318, 14.567], [3.357, 8.181, 22.958], [1.568, 4.674, 19.392], [0.55, 1.182, 22.902], [4.763, 1.198, 18.516], [6.872, 4.63, 19.25], [6.999, 2.105, 17.005], [6.163, 2.717, 18.718], [3.03, 9.932, 21.147], [8.279, 9.932, 21.15], [5.798, 8.181, 22.912], [5.281, 6.751, 10.148], [0.56, 9.837, 17.537], [6.363, 2.814, 14.296], [7.926, 8.534, 16.128], [5.947, 6.241, 13.346], [2.082, 9.439, 12.582], [2.927, 3.425, 15.845], [2.918, 1.443, 14.64], [9.633, 9.853, 18.96], [2.557, 8.64, 16.378], [9.71, 0.022, 15.124], [9.966, 1.129, 13.268], [0.673, 9.056, 15.509], [6.349, 4.271, 15.653], [4.949, 1.63, 14.815], [3.129, 2.591, 11.136], [0.74, 6.518, 18.85], [8.318, 1.01, 12.064], [6.113, 9.161, 16.597], [0.853, 5.747, 16.939], [4.548, 4.112, 13.806], [8.236, 10.081, 17.496]]}, "structure_after_r2SCAN": {"cell_angstrom": [10.5, 10.5, 28.0], "elements": "O O O Si O Si Si Si Si O O O Si O O Si O O Si O Si O O Si O Si O Si O Si O O O O O Si O O Si O Si O O O O O O Si O O O O O O O Si O Si Si Si Si O Si O O O O O Si O O O O Hf O Hf Hf O O O O O O O O O Hf Hf O O O Hf O Hf O O O O Hf O Hf O O O Hf O Hf Hf O O O O Hf Hf Hf O Hf Hf O Hf O O O Hf Hf Hf O O O Hf O Hf O O O O O O O O Hf O O O O O Zr Mg O Mg O Zr Zr O O Zr Zr O O O Zr O O O O O", "tags": "1010011110010111110000110000100011111101010100100001000111101011010101002212212212222111212111222221221121112122122111121111221212211121211112221111111111111111111111", "positions_angstrom": [[3.088, 5.535, 9.625], [8.64, 5.703, 7.318], [2.5, 9.919, 8.888], [5.654, 4.928, 6.508], [6.681, 10.021, 8.617], [6.021, 0.965, 8.88], [4.828, 5.544, 13.344], [3.873, 6.567, 10.539], [1.74, 4.887, 9.008], [6.353, 4.644, 7.954], [8.553, 8.902, 7.199], [0.472, 2.284, 11.914], [1.719, 0.686, 8.298], [8.647, 1.843, 14.378], [7.116, 5.803, 10.991], [10.152, 8.988, 10.713], [4.699, 0.857, 9.822], [0.463, 9.983, 11.741], [2.967, 1.622, 5.729], [2.766, 3.223, 5.418], [8.082, 9.222, 8.697], [2.188, 3.916, 7.787], [7.665, 7.776, 9.316], [1.51, 2.601, 10.755], [8.873, 7.211, 5.17], [7.969, 4.474, 8.164], [9.904, 9.843, 5.158], [2.728, 4.519, 6.372], [9.495, 5.265, 12.058], [0.227, 0.651, 5.699], [0.451, 7.987, 6.54], [4.494, 1.259, 5.236], [7.66, 3.4, 11.899], [9.174, 9.842, 9.703], [8.609, 4.338, 9.624], [2.224, 8.384, 9.129], [1.283, 1.572, 9.536], [6.5, 8.27, 11.728], [8.563, 2.838, 5.776], [3.57, 0.357, 12.32], [8.208, 5.837, 5.747], [7.099, 1.872, 9.704], [2.876, 1.287, 7.324], [5.744, 1.82, 11.954], [8.455, 3.114, 7.39], [5.592, 3.574, 5.642], [3.987, 6.016, 12.05], [9.53, 8.482, 5.986], [0.432, 0.506, 7.315], [6.58, 5.996, 5.699], [1.726, 0.815, 5.037], [0.69, 8.293, 9.633], [4.114, 5.325, 6.633], [0.811, 6.047, 8.326], [7.326, 1.817, 5.361], [6.697, 7.257, 10.468], [8.018, 7.927, 13.943], [4.264, 1.39, 11.3], [6.531, 7.829, 13.299], [1.43, 6.865, 7.074], [7.274, 1.916, 11.301], [1.761, 5.754, 5.923], [8.311, 4.741, 11.166], [1.084, 4.065, 10.198], [8.563, 4.352, 5.091], [5.278, 8.439, 14.108], [5.712, 1.647, 7.475], [2.993, 7.975, 10.559], [5.797, 2.002, 5.904], [9.435, 7.888, 11.612], [2.737, 7.598, 7.704], [9.898, 2.016, 5.395], [8.654, 2.52, 20.84], [10.128, 9.519, 22.224], [9.943, 4.776, 18.443], [10.129, 2.519, 22.224], [2.29, 7.769, 21.121], [7.284, 7.893, 19.025], [0.924, 4.267, 22.592], [3.403, 6.019, 20.837], [7.468, 0.689, 19.112], [6.124, 6.021, 20.643], [8.982, 0.77, 22.653], [3.731, 4.269, 22.651], [8.652, 6.022, 20.841], [10.256, 4.888, 14.554], [3.381, 1.967, 17.666], [9.795, 6.804, 13.308], [0.923, 7.77, 22.595], [1.051, 7.703, 13.421], [6.123, 9.519, 20.643], [4.68, 7.789, 15.966], [4.84, 3.395, 17.703], [6.66, 6.077, 18.383], [0.877, 2.518, 20.636], [6.172, 0.769, 22.6], [3.406, 2.519, 20.836], [8.983, 7.771, 22.653], [4.877, 2.518, 22.227], [3.242, 0.416, 16.421], [7.541, 0.77, 21.128], [3.73, 0.77, 22.65], [5.096, 6.075, 17.122], [10.105, 7.451, 18.428], [7.542, 4.27, 21.127], [7.857, 6.279, 16.835], [4.776, 4.399, 15.892], [2.774, 9.43, 18.03], [0.874, 9.518, 20.638], [2.291, 9.82, 14.182], [0.875, 6.02, 20.638], [8.984, 4.272, 22.652], [9.59, 5.378, 16.425], [7.539, 7.77, 21.13], [2.293, 4.267, 21.121], [4.106, 6.048, 14.754], [1.125, 3.538, 15.413], [10.765, 2.946, 18.611], [1.49, 2.474, 17.153], [4.874, 9.519, 22.228], [2.244, 7.744, 19.036], [4.6, 8.651, 18.042], [9.913, 1.15, 18.284], [9.149, 1.096, 16.331], [2.291, 0.77, 21.12], [10.128, 6.02, 22.224], [9.813, 3.185, 16.463], [6.172, 4.268, 22.597], [2.425, 0.743, 18.999], [4.875, 6.018, 22.227], [6.127, 2.518, 20.642], [6.363, 9.63, 18.245], [9.952, 7.299, 15.495], [1.259, 1.891, 14.296], [3.73, 7.769, 22.649], [2.01, 4.195, 19.051], [0.923, 0.77, 22.592], [5.079, 0.864, 18.286], [7.238, 4.237, 18.941], [7.306, 1.678, 16.666], [6.502, 2.344, 18.393], [3.402, 9.519, 20.837], [8.652, 9.52, 20.84], [6.171, 7.769, 22.602], [5.232, 6.991, 9.818], [0.837, 9.538, 17.302], [6.705, 2.549, 14.244], [8.186, 8.154, 15.934], [6.294, 6.201, 13.372], [2.244, 9.16, 12.353], [3.222, 3.113, 15.578], [3.226, 1.041, 14.449], [9.885, 9.377, 18.673], [2.752, 8.203, 16.275], [10.092, -0.231, 14.893], [10.053, 0.962, 13.073], [0.992, 8.739, 15.281], [6.654, 3.978, 15.603], [5.238, 1.396, 14.647], [3.127, 2.58, 11.138], [1.166, 6.07, 18.544], [8.296, 0.888, 11.96], [6.392, 8.741, 16.422], [1.229, 5.363, 16.636], [4.988, 3.975, 13.658], [8.564, 9.692, 17.198]]}, "run_times": ["melt and quench of 2 cells with the learned potential PET-MAD, 64 runs (166 atoms): 2,265 to 5,915 s each on 4 vCPUs (AMD EPYC, Intel Xeon).", "r²SCAN relaxation, 128 runs (166 atoms): 116 to 1,186 s each on 16 vCPUs (AMD EPYC, Intel Xeon).", "HSE06 single point, 4 runs (166 atoms): 663 to 795 s each on 16 vCPUs (AMD EPYC, Intel Xeon)."]}